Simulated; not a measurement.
{"formula": "CsCu2TaSe4", "space_group": "Ama2", "property": "orbital make-up of the electronic states", "method": {"name": "r²SCAN+rVV10, with Löwdin's projections of the states", "program": "our DFT code", "known_error": "In our tests on 61 crystals, our DFT code and VASP agreed within 0.05 eV on a centre and 1 point on a share nine times in ten, but another choice of orbitals often changes a share by 10 to 60% of itself, and typically moves a centre by 0.1 eV, or by 0.3 for an early metal's d and 0.7 for a metal's p."}, "notes": ["Our DFT code projects the states on free atoms' orbitals, made orthogonal by Löwdin's method, and our own script averages over energy, so counts and shares are approximate.", "A shell's centre is the mean energy of the middle 80% of its filled states, over all its element's atoms, and its marks are the means around their 10% and 90% points. Its count includes its share of the bonds, so a formally empty shell has one too.", "Energies are from the valence-band top, and states are counted down to −12 eV, or −17 for Cs 5p, Ta 5d and Se 4p. A shell may have gaps between its marks, so its centre is a mean and needn't be a level. Weight in a distant band can pull a mark far out, and the centre too.", "The shares of the highest filled and the lowest empty state are means over any states that are degenerate with them. Those within 0.3 eV can differ, since a flatter band nearby can outweigh that state.", "The rest of the states lies in shells that aren't named, such as most elements' outer s, or in no orbital, as between the atoms. Most metals' empty p shells aren't projected on, so their neighbours' counts and shares take in part of that weight.", "The empty d shell of Cs isn't projected on, so the other atoms' shares take in part of that weight.", "These states are calculated without spin–orbit coupling, which would split Cs 5p, Se 4p and Ta 5d.", "The remaining notes are on the crystal's structure and ground state.", "r²SCAN+rVV10 puts Cu's and Ag's filled d levels too high, so such a compound's gap is typically 0.6 to 1.1 eV too narrow, and can close."], "structure": {"cell": {"a": 7.754, "b": 19.65, "c": 5.698}, "sites": [["Cs", "4b", 0.25, 0.184, 0], ["Cu", "4a", 0, 0, 0.2633], ["Cu", "4b", 0.25, 0.3977, 0.2497], ["Ta", "4b", 0.25, 0.3952, 0.7502], ["Se", "4b", 0.25, 0.2973, 0.498], ["Se", "4b", 0.25, 0.4974, 0.5037], ["Se", "8c", 0.0036, 0.1031, 0.498]], "relaxed_in": "r²SCAN+rVV10", "starting_structure": "a calculated one from the Open Quantum Materials Database"}, "values": {"filled_shells": {"Cs 5p": {"electrons_per_atom": 6.0, "centre_eV": -8.33, "lower_mark_eV": -8.4, "upper_mark_eV": -8.2}, "Cu 3d": {"electrons_per_atom": 9.7, "centre_eV": -2.12, "lower_mark_eV": -3.6, "upper_mark_eV": -0.8}, "Ta 5d": {"electrons_per_atom": 3.9, "centre_eV": null, "lower_mark_eV": null, "upper_mark_eV": -1.2}, "Se 4p": {"electrons_per_atom": 4.7, "centre_eV": -2.87, "lower_mark_eV": -4.8, "upper_mark_eV": -0.7}}, "shares_within_0.3_eV_of_the_valence_band_top_percent": {"Se 4p": 59, "Cu 3d": 36, "Ta 5d": 2, "the rest": 3}, "shares_within_0.3_eV_of_the_conduction_band_bottom_percent": {"Ta 5d": 52, "Se 4p": 28, "Cu 3d": 6, "the rest": 14}, "shares_of_the_highest_filled_state_percent": {"Se 4p": 59, "Cu 3d": 34, "Ta 5d": 5, "the rest": 1}, "shares_of_the_lowest_empty_state_percent": {"Ta 5d": 55, "Se 4p": 26, "Cu 3d": 7, "the rest": 12}}, "ground_state": {"method": "r²SCAN+rVV10", "program": "our DFT code", "energy_above_hull_meV_per_atom": 0, "magnetic_order": "none"}, "notes_on_the_results": {"notes": ["Part of Ta 5d lies far down, among the s bands, which pull its lower mark down to −8.3 eV, and can pull its centre too, which comes out at −3.06 eV, so neither is given as a value.", "The highest energy at which Cs 5p holds most of the states is −8.22 eV, and the next band begins 2.75 eV above that."]}, "run_times": {"this_property": ["Our DFT code, r²SCAN+rVV10 single point with density of states (16 atoms, 100 k-points, 700-point k-mesh for the density of states): 2.9 min on 16 vCPUs (Intel Xeon)."]}}